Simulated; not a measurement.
{"series": "A molecule breaks one of a surface atom's bonds (the etchant: HX; the proton's relay: none; the surface: Si(100)-(2×1), with one X on each dimer atom; the site: 1; the bond: to *Si (a back bond); the atom's end groups: X₂; the atom's bonds to the solid: 2; the earlier steps: 1 × HX)", "what_changes": "the halogen X", "about": "These values are gathered from the members' own records, and the series may have further members that aren't given here. A pair of members is compared in the methods that have both. The methods disagree on it if two put it in opposite orders, each by more than any stated margin, and it's otherwise too close to tell if one is within that margin. Signs are counted likewise. A percentage is null where the mean size is within the margin. Agreement between methods doesn't show that they're right.", "quantities": [{"quantity": "the barrier from the lowest earlier minimum on the surface to the saddle, in eV", "methods_and_checks": [{"for": ["Cl"], "about": "Plane-wave PAW DFT on slabs in the DFT code, with no zero-point terms. A learned potential proposed the structures, r²SCAN+rVV10 converged them, and any other method is a single point on those. Where 17 saddles from the same search were set against experiments, mostly for small molecules on silicon and metals, r²SCAN+rVV10's energy from the gas was off by 0.38 eV on average (70% of their mean size), and too low in 16. Against seven measured activation energies of eliminations from silanes, halodisilanes and germanes in the gas, r²SCAN+rVV10 with zero-point terms was off by 0.18 eV on average (8%), and missed our mark on the changes between like reactions (0.28 eV off, or about 100% of their mean size). On those molecules ωB97M-V (7%) and CCSD(T) (5%) met our marks. The highest step of one atom's removal didn't predict the measured activation energies of eight whole etches of Si and SiO₂, and missed our mark. Three of those, all by halogens or their atoms, had a stage for which no path to a stable product was found, and the other five were off by 0.8 eV on average (about 80%). RPBE has no dispersion term, so can put a state that dispersion binds, as it does a large adsorbed molecule, far too high. The methods' agreement is therefore also counted without it. A value “on a cluster” is a hybrid's on the slab, corrected to the named method on a cluster that is cut from it, and so isn't independent of that hybrid's."}, {"for": ["Br"], "about": "Plane-wave PAW DFT on slabs in the DFT code, with no zero-point terms. A learned potential proposed the structures, r²SCAN+rVV10 converged them, and any other method is a single point on those. Where 17 saddles from the same search were set against experiments, mostly for small molecules on silicon and metals, r²SCAN+rVV10's energy from the gas was off by 0.38 eV on average (70% of their mean size), and too low in 16. Against seven measured activation energies of eliminations from silanes, halodisilanes and germanes in the gas, r²SCAN+rVV10 with zero-point terms was off by 0.18 eV on average (8%), and missed our mark on the changes between like reactions (0.28 eV off, or about 100% of their mean size). On those molecules ωB97M-V (7%) and CCSD(T) (5%) met our marks. The highest step of one atom's removal didn't predict the measured activation energies of eight whole etches of Si and SiO₂, and missed our mark. Three of those, all by halogens or their atoms, had a stage for which no path to a stable product was found, and the other five were off by 0.8 eV on average (about 80%). RPBE has no dispersion term, so can put a state that dispersion binds, as it does a large adsorbed molecule, far too high. The methods' agreement is therefore also counted without it."}], "members": [{"member": "Cl", "note": "Its own record lists a doubt. Its layer is crowded, and the value includes that strain or its relief. ", "r²SCAN+rVV10": 1.71, "CCSD(T) on a cluster": 1.97, "HSE06-D3(BJ)": 1.87, "rev-vdW-DF2": 1.59, "RPBE": 2.23, "ωB97M-V": 1.9}, {"member": "Br", "note": "Its own record lists a doubt. Its layer is crowded, and the value includes that strain or its relief.", "r²SCAN+rVV10": 1.87, "HSE06-D3(BJ)": 1.9, "rev-vdW-DF2": 1.76, "RPBE": 2.45, "ωB97M-V": 2.04}], "agreement": {"margin": 0.03, "all methods but CCSD(T) on a cluster and RPBE": {"on_each_member's_sign": {"agree": 2, "disagree": 0}, "on_each_pair's_order": {"agree": 0, "disagree": 0, "too_close_to_tell": 1}}, "all methods": {"on_each_member's_sign": {"agree": 2, "disagree": 0}, "on_each_pair's_order": {"agree": 0, "disagree": 0, "too_close_to_tell": 1}}, "HSE06-D3(BJ) against r²SCAN+rVV10": {"on_each_member's_sign": {"agree": 2, "disagree": 0}, "on_each_pair's_order": {"agree": 0, "disagree": 0, "too_close_to_tell": 1}, "mean_difference": 0.095, "mean_absolute_difference_as_percent_of_the_mean_size": 5.3, "mean_absolute_difference_in_changes_between_members_as_percent_of_their_mean_size": 81.3}, "rev-vdW-DF2 against r²SCAN+rVV10": {"on_each_member's_sign": {"agree": 2, "disagree": 0}, "on_each_pair's_order": {"agree": 1, "disagree": 0}, "mean_difference": -0.115, "mean_absolute_difference_as_percent_of_the_mean_size": 6.4, "mean_absolute_difference_in_changes_between_members_as_percent_of_their_mean_size": 6.2}, "ωB97M-V against r²SCAN+rVV10": {"on_each_member's_sign": {"agree": 2, "disagree": 0}, "on_each_pair's_order": {"agree": 1, "disagree": 0}, "mean_difference": 0.18, "mean_absolute_difference_as_percent_of_the_mean_size": 10.1, "mean_absolute_difference_in_changes_between_members_as_percent_of_their_mean_size": 12.5}, "RPBE against r²SCAN+rVV10": {"on_each_member's_sign": {"agree": 2, "disagree": 0}, "on_each_pair's_order": {"agree": 1, "disagree": 0}, "mean_difference": 0.55, "mean_absolute_difference_as_percent_of_the_mean_size": 30.7, "mean_absolute_difference_in_changes_between_members_as_percent_of_their_mean_size": 37.5}}}, {"quantity": "the largest rise on the whole way from the reactants to the products, any desorption included, in eV", "methods_and_checks": [{"for": ["Cl"], "about": "Plane-wave PAW DFT on slabs in the DFT code, with no zero-point terms. A learned potential proposed the structures, r²SCAN+rVV10 converged them, and any other method is a single point on those. Where 17 saddles from the same search were set against experiments, mostly for small molecules on silicon and metals, r²SCAN+rVV10's energy from the gas was off by 0.38 eV on average (70% of their mean size), and too low in 16. Against seven measured activation energies of eliminations from silanes, halodisilanes and germanes in the gas, r²SCAN+rVV10 with zero-point terms was off by 0.18 eV on average (8%), and missed our mark on the changes between like reactions (0.28 eV off, or about 100% of their mean size). On those molecules ωB97M-V (7%) and CCSD(T) (5%) met our marks. The highest step of one atom's removal didn't predict the measured activation energies of eight whole etches of Si and SiO₂, and missed our mark. Three of those, all by halogens or their atoms, had a stage for which no path to a stable product was found, and the other five were off by 0.8 eV on average (about 80%). RPBE has no dispersion term, so can put a state that dispersion binds, as it does a large adsorbed molecule, far too high. The methods' agreement is therefore also counted without it. A value “on a cluster” is a hybrid's on the slab, corrected to the named method on a cluster that is cut from it, and so isn't independent of that hybrid's."}, {"for": ["Br"], "about": "Plane-wave PAW DFT on slabs in the DFT code, with no zero-point terms. A learned potential proposed the structures, r²SCAN+rVV10 converged them, and any other method is a single point on those. Where 17 saddles from the same search were set against experiments, mostly for small molecules on silicon and metals, r²SCAN+rVV10's energy from the gas was off by 0.38 eV on average (70% of their mean size), and too low in 16. Against seven measured activation energies of eliminations from silanes, halodisilanes and germanes in the gas, r²SCAN+rVV10 with zero-point terms was off by 0.18 eV on average (8%), and missed our mark on the changes between like reactions (0.28 eV off, or about 100% of their mean size). On those molecules ωB97M-V (7%) and CCSD(T) (5%) met our marks. The highest step of one atom's removal didn't predict the measured activation energies of eight whole etches of Si and SiO₂, and missed our mark. Three of those, all by halogens or their atoms, had a stage for which no path to a stable product was found, and the other five were off by 0.8 eV on average (about 80%). RPBE has no dispersion term, so can put a state that dispersion binds, as it does a large adsorbed molecule, far too high. The methods' agreement is therefore also counted without it."}], "members": [{"member": "Cl", "note": "Its own record lists a doubt. Its layer is crowded, and the value includes that strain or its relief. ", "r²SCAN+rVV10": 1.71, "CCSD(T) on a cluster": 1.97, "HSE06-D3(BJ)": 1.87, "rev-vdW-DF2": 1.59, "RPBE": 2.29, "ωB97M-V": 1.9}, {"member": "Br", "note": "Its own record lists a doubt. Its layer is crowded, and the value includes that strain or its relief.", "r²SCAN+rVV10": 1.87, "HSE06-D3(BJ)": 1.9, "rev-vdW-DF2": 1.76, "RPBE": 2.51, "ωB97M-V": 2.04}], "agreement": {"margin": 0.03, "all methods but CCSD(T) on a cluster and RPBE": {"on_each_member's_sign": {"agree": 2, "disagree": 0}, "on_each_pair's_order": {"agree": 0, "disagree": 0, "too_close_to_tell": 1}}, "all methods": {"on_each_member's_sign": {"agree": 2, "disagree": 0}, "on_each_pair's_order": {"agree": 0, "disagree": 0, "too_close_to_tell": 1}}, "HSE06-D3(BJ) against r²SCAN+rVV10": {"on_each_member's_sign": {"agree": 2, "disagree": 0}, "on_each_pair's_order": {"agree": 0, "disagree": 0, "too_close_to_tell": 1}, "mean_difference": 0.095, "mean_absolute_difference_as_percent_of_the_mean_size": 5.3, "mean_absolute_difference_in_changes_between_members_as_percent_of_their_mean_size": 81.3}, "rev-vdW-DF2 against r²SCAN+rVV10": {"on_each_member's_sign": {"agree": 2, "disagree": 0}, "on_each_pair's_order": {"agree": 1, "disagree": 0}, "mean_difference": -0.115, "mean_absolute_difference_as_percent_of_the_mean_size": 6.4, "mean_absolute_difference_in_changes_between_members_as_percent_of_their_mean_size": 6.2}, "ωB97M-V against r²SCAN+rVV10": {"on_each_member's_sign": {"agree": 2, "disagree": 0}, "on_each_pair's_order": {"agree": 1, "disagree": 0}, "mean_difference": 0.18, "mean_absolute_difference_as_percent_of_the_mean_size": 10.1, "mean_absolute_difference_in_changes_between_members_as_percent_of_their_mean_size": 12.5}, "RPBE against r²SCAN+rVV10": {"on_each_member's_sign": {"agree": 2, "disagree": 0}, "on_each_pair's_order": {"agree": 1, "disagree": 0}, "mean_difference": 0.61, "mean_absolute_difference_as_percent_of_the_mean_size": 34.1, "mean_absolute_difference_in_changes_between_members_as_percent_of_their_mean_size": 37.5}}}, {"quantity": "the saddle's energy from the gas, in eV", "methods_and_checks": [{"for": ["Cl"], "about": "Plane-wave PAW DFT on slabs in the DFT code, with no zero-point terms. A learned potential proposed the structures, r²SCAN+rVV10 converged them, and any other method is a single point on those. Where 17 saddles from the same search were set against experiments, mostly for small molecules on silicon and metals, r²SCAN+rVV10's energy from the gas was off by 0.38 eV on average (70% of their mean size), and too low in 16. Against seven measured activation energies of eliminations from silanes, halodisilanes and germanes in the gas, r²SCAN+rVV10 with zero-point terms was off by 0.18 eV on average (8%), and missed our mark on the changes between like reactions (0.28 eV off, or about 100% of their mean size). On those molecules ωB97M-V (7%) and CCSD(T) (5%) met our marks. The highest step of one atom's removal didn't predict the measured activation energies of eight whole etches of Si and SiO₂, and missed our mark. Three of those, all by halogens or their atoms, had a stage for which no path to a stable product was found, and the other five were off by 0.8 eV on average (about 80%). RPBE has no dispersion term, so can put a state that dispersion binds, as it does a large adsorbed molecule, far too high. The methods' agreement is therefore also counted without it. A value “on a cluster” is a hybrid's on the slab, corrected to the named method on a cluster that is cut from it, and so isn't independent of that hybrid's."}, {"for": ["Br"], "about": "Plane-wave PAW DFT on slabs in the DFT code, with no zero-point terms. A learned potential proposed the structures, r²SCAN+rVV10 converged them, and any other method is a single point on those. Where 17 saddles from the same search were set against experiments, mostly for small molecules on silicon and metals, r²SCAN+rVV10's energy from the gas was off by 0.38 eV on average (70% of their mean size), and too low in 16. Against seven measured activation energies of eliminations from silanes, halodisilanes and germanes in the gas, r²SCAN+rVV10 with zero-point terms was off by 0.18 eV on average (8%), and missed our mark on the changes between like reactions (0.28 eV off, or about 100% of their mean size). On those molecules ωB97M-V (7%) and CCSD(T) (5%) met our marks. The highest step of one atom's removal didn't predict the measured activation energies of eight whole etches of Si and SiO₂, and missed our mark. Three of those, all by halogens or their atoms, had a stage for which no path to a stable product was found, and the other five were off by 0.8 eV on average (about 80%). RPBE has no dispersion term, so can put a state that dispersion binds, as it does a large adsorbed molecule, far too high. The methods' agreement is therefore also counted without it."}], "members": [{"member": "Cl", "note": "Its own record lists a doubt. Its layer is crowded, and the value includes that strain or its relief. ", "r²SCAN+rVV10": 1.51, "CCSD(T) on a cluster": 1.79, "HSE06-D3(BJ)": 1.68, "rev-vdW-DF2": 1.42, "RPBE": 2.29, "ωB97M-V": 1.72}, {"member": "Br", "note": "Its own record lists a doubt. Its layer is crowded, and the value includes that strain or its relief. ", "r²SCAN+rVV10": 1.63, "HSE06-D3(BJ)": 1.62, "rev-vdW-DF2": 1.54, "RPBE": 2.51, "ωB97M-V": 1.81}], "agreement": {"margin": 0.03, "all methods but CCSD(T) on a cluster and RPBE": {"on_each_member's_sign": {"agree": 2, "disagree": 0}, "on_each_pair's_order": {"agree": 0, "disagree": 1}}, "all methods": {"on_each_member's_sign": {"agree": 2, "disagree": 0}, "on_each_pair's_order": {"agree": 0, "disagree": 1}}, "HSE06-D3(BJ) against r²SCAN+rVV10": {"on_each_member's_sign": {"agree": 2, "disagree": 0}, "on_each_pair's_order": {"agree": 0, "disagree": 1}, "mean_difference": 0.08, "mean_absolute_difference_as_percent_of_the_mean_size": 5.7, "mean_absolute_difference_in_changes_between_members_as_percent_of_their_mean_size": 150.0}, "rev-vdW-DF2 against r²SCAN+rVV10": {"on_each_member's_sign": {"agree": 2, "disagree": 0}, "on_each_pair's_order": {"agree": 1, "disagree": 0}, "mean_difference": -0.09, "mean_absolute_difference_as_percent_of_the_mean_size": 5.7, "mean_absolute_difference_in_changes_between_members_as_percent_of_their_mean_size": 0.0}, "ωB97M-V against r²SCAN+rVV10": {"on_each_member's_sign": {"agree": 2, "disagree": 0}, "on_each_pair's_order": {"agree": 1, "disagree": 0}, "mean_difference": 0.195, "mean_absolute_difference_as_percent_of_the_mean_size": 12.4, "mean_absolute_difference_in_changes_between_members_as_percent_of_their_mean_size": 25.0}, "RPBE against r²SCAN+rVV10": {"on_each_member's_sign": {"agree": 2, "disagree": 0}, "on_each_pair's_order": {"agree": 1, "disagree": 0}, "mean_difference": 0.83, "mean_absolute_difference_as_percent_of_the_mean_size": 52.9, "mean_absolute_difference_in_changes_between_members_as_percent_of_their_mean_size": 83.3}}}, {"quantity": "the adsorption energy, in eV", "methods_and_checks": [{"for": ["Cl"], "about": "Plane-wave PAW DFT on slabs in the DFT code, with no zero-point terms. A learned potential proposed the structures, r²SCAN+rVV10 converged them, and any other method is a single point on those. Where 17 saddles from the same search were set against experiments, mostly for small molecules on silicon and metals, r²SCAN+rVV10's energy from the gas was off by 0.38 eV on average (70% of their mean size), and too low in 16. Against seven measured activation energies of eliminations from silanes, halodisilanes and germanes in the gas, r²SCAN+rVV10 with zero-point terms was off by 0.18 eV on average (8%), and missed our mark on the changes between like reactions (0.28 eV off, or about 100% of their mean size). On those molecules ωB97M-V (7%) and CCSD(T) (5%) met our marks. The highest step of one atom's removal didn't predict the measured activation energies of eight whole etches of Si and SiO₂, and missed our mark. Three of those, all by halogens or their atoms, had a stage for which no path to a stable product was found, and the other five were off by 0.8 eV on average (about 80%). RPBE has no dispersion term, so can put a state that dispersion binds, as it does a large adsorbed molecule, far too high. The methods' agreement is therefore also counted without it. A value “on a cluster” is a hybrid's on the slab, corrected to the named method on a cluster that is cut from it, and so isn't independent of that hybrid's."}, {"for": ["Br"], "about": "Plane-wave PAW DFT on slabs in the DFT code, with no zero-point terms. A learned potential proposed the structures, r²SCAN+rVV10 converged them, and any other method is a single point on those. Where 17 saddles from the same search were set against experiments, mostly for small molecules on silicon and metals, r²SCAN+rVV10's energy from the gas was off by 0.38 eV on average (70% of their mean size), and too low in 16. Against seven measured activation energies of eliminations from silanes, halodisilanes and germanes in the gas, r²SCAN+rVV10 with zero-point terms was off by 0.18 eV on average (8%), and missed our mark on the changes between like reactions (0.28 eV off, or about 100% of their mean size). On those molecules ωB97M-V (7%) and CCSD(T) (5%) met our marks. The highest step of one atom's removal didn't predict the measured activation energies of eight whole etches of Si and SiO₂, and missed our mark. Three of those, all by halogens or their atoms, had a stage for which no path to a stable product was found, and the other five were off by 0.8 eV on average (about 80%). RPBE has no dispersion term, so can put a state that dispersion binds, as it does a large adsorbed molecule, far too high. The methods' agreement is therefore also counted without it."}], "members": [{"member": "Cl", "note": "Its own record lists a doubt. Its layer is crowded, and the value includes that strain or its relief. ", "r²SCAN+rVV10": -0.19, "CCSD(T) on a cluster": -0.18, "HSE06-D3(BJ)": -0.2, "rev-vdW-DF2": -0.17, "RPBE": 0.05, "ωB97M-V": -0.18}, {"member": "Br", "note": "Its own record lists a doubt. Its layer is crowded, and the value includes that strain or its relief. ", "r²SCAN+rVV10": -0.24, "HSE06-D3(BJ)": -0.27, "rev-vdW-DF2": -0.22, "RPBE": 0.06, "ωB97M-V": -0.24}], "agreement": {"margin": 0.03, "all methods but CCSD(T) on a cluster and RPBE": {"on_each_member's_sign": {"agree": 2, "disagree": 0}, "on_each_pair's_order": {"agree": 1, "disagree": 0}}, "all methods": {"on_each_member's_sign": {"agree": 0, "disagree": 2}, "on_each_pair's_order": {"agree": 0, "disagree": 0, "too_close_to_tell": 1}}, "HSE06-D3(BJ) against r²SCAN+rVV10": {"on_each_member's_sign": {"agree": 2, "disagree": 0}, "on_each_pair's_order": {"agree": 1, "disagree": 0}, "mean_difference": -0.02, "mean_absolute_difference_as_percent_of_the_mean_size": 9.3, "mean_absolute_difference_in_changes_between_members_as_percent_of_their_mean_size": 40.0}, "rev-vdW-DF2 against r²SCAN+rVV10": {"on_each_member's_sign": {"agree": 2, "disagree": 0}, "on_each_pair's_order": {"agree": 1, "disagree": 0}, "mean_difference": 0.02, "mean_absolute_difference_as_percent_of_the_mean_size": 9.3, "mean_absolute_difference_in_changes_between_members_as_percent_of_their_mean_size": 0.0}, "ωB97M-V against r²SCAN+rVV10": {"on_each_member's_sign": {"agree": 2, "disagree": 0}, "on_each_pair's_order": {"agree": 1, "disagree": 0}, "mean_difference": 0.005, "mean_absolute_difference_as_percent_of_the_mean_size": 2.3, "mean_absolute_difference_in_changes_between_members_as_percent_of_their_mean_size": 20.0}, "RPBE against r²SCAN+rVV10": {"on_each_member's_sign": {"agree": 0, "disagree": 2}, "on_each_pair's_order": {"agree": 0, "disagree": 0, "too_close_to_tell": 1}, "mean_difference": 0.27, "mean_absolute_difference_as_percent_of_the_mean_size": 125.6, "mean_absolute_difference_in_changes_between_members_as_percent_of_their_mean_size": 120.0}}}, {"quantity": "the reaction energy, in eV", "methods_and_checks": [{"for": ["Cl"], "about": "Plane-wave PAW DFT on slabs in the DFT code, with no zero-point terms. A learned potential proposed the structures, r²SCAN+rVV10 converged them, and any other method is a single point on those. Where 17 saddles from the same search were set against experiments, mostly for small molecules on silicon and metals, r²SCAN+rVV10's energy from the gas was off by 0.38 eV on average (70% of their mean size), and too low in 16. Against seven measured activation energies of eliminations from silanes, halodisilanes and germanes in the gas, r²SCAN+rVV10 with zero-point terms was off by 0.18 eV on average (8%), and missed our mark on the changes between like reactions (0.28 eV off, or about 100% of their mean size). On those molecules ωB97M-V (7%) and CCSD(T) (5%) met our marks. The highest step of one atom's removal didn't predict the measured activation energies of eight whole etches of Si and SiO₂, and missed our mark. Three of those, all by halogens or their atoms, had a stage for which no path to a stable product was found, and the other five were off by 0.8 eV on average (about 80%). RPBE has no dispersion term, so can put a state that dispersion binds, as it does a large adsorbed molecule, far too high. The methods' agreement is therefore also counted without it. A value “on a cluster” is a hybrid's on the slab, corrected to the named method on a cluster that is cut from it, and so isn't independent of that hybrid's."}, {"for": ["Br"], "about": "Plane-wave PAW DFT on slabs in the DFT code, with no zero-point terms. A learned potential proposed the structures, r²SCAN+rVV10 converged them, and any other method is a single point on those. Where 17 saddles from the same search were set against experiments, mostly for small molecules on silicon and metals, r²SCAN+rVV10's energy from the gas was off by 0.38 eV on average (70% of their mean size), and too low in 16. Against seven measured activation energies of eliminations from silanes, halodisilanes and germanes in the gas, r²SCAN+rVV10 with zero-point terms was off by 0.18 eV on average (8%), and missed our mark on the changes between like reactions (0.28 eV off, or about 100% of their mean size). On those molecules ωB97M-V (7%) and CCSD(T) (5%) met our marks. The highest step of one atom's removal didn't predict the measured activation energies of eight whole etches of Si and SiO₂, and missed our mark. Three of those, all by halogens or their atoms, had a stage for which no path to a stable product was found, and the other five were off by 0.8 eV on average (about 80%). RPBE has no dispersion term, so can put a state that dispersion binds, as it does a large adsorbed molecule, far too high. The methods' agreement is therefore also counted without it."}], "members": [{"member": "Cl", "note": "Its own record lists a doubt. Its layer is crowded, and the value includes that strain or its relief. This value counts from a form of the surface 0.27 eV below the prepared one in r²SCAN+rVV10. In that form Si52's Cl and H have traded places, and the value includes their changing back. ", "r²SCAN+rVV10": -0.36, "CCSD(T) on a cluster": -0.37, "HSE06-D3(BJ)": -0.22, "rev-vdW-DF2": -0.26, "RPBE": 0.38, "ωB97M-V": -0.47}, {"member": "Br", "note": "Its own record lists a doubt. Its layer is crowded, and the value includes that strain or its relief. This value counts from a form of the surface 0.22 eV below the prepared one in r²SCAN+rVV10. In that form Si52's Br and H have traded places, and the value includes their changing back. ", "r²SCAN+rVV10": -0.03, "HSE06-D3(BJ)": -0.03, "rev-vdW-DF2": 0.07, "RPBE": 0.84, "ωB97M-V": -0.18}], "agreement": {"margin": 0.03, "all methods but CCSD(T) on a cluster and RPBE": {"on_each_member's_sign": {"agree": 1, "disagree": 1}, "on_each_pair's_order": {"agree": 1, "disagree": 0}}, "all methods": {"on_each_member's_sign": {"agree": 0, "disagree": 2}, "on_each_pair's_order": {"agree": 1, "disagree": 0}}, "HSE06-D3(BJ) against r²SCAN+rVV10": {"on_each_member's_sign": {"agree": 1, "disagree": 0, "too_close_to_tell": 1}, "on_each_pair's_order": {"agree": 1, "disagree": 0}, "mean_difference": 0.07, "mean_absolute_difference_as_percent_of_the_mean_size": 35.9, "mean_absolute_difference_in_changes_between_members_as_percent_of_their_mean_size": 42.4}, "rev-vdW-DF2 against r²SCAN+rVV10": {"on_each_member's_sign": {"agree": 1, "disagree": 0, "too_close_to_tell": 1}, "on_each_pair's_order": {"agree": 1, "disagree": 0}, "mean_difference": 0.1, "mean_absolute_difference_as_percent_of_the_mean_size": 51.3, "mean_absolute_difference_in_changes_between_members_as_percent_of_their_mean_size": 0.0}, "ωB97M-V against r²SCAN+rVV10": {"on_each_member's_sign": {"agree": 1, "disagree": 0, "too_close_to_tell": 1}, "on_each_pair's_order": {"agree": 1, "disagree": 0}, "mean_difference": -0.13, "mean_absolute_difference_as_percent_of_the_mean_size": 66.7, "mean_absolute_difference_in_changes_between_members_as_percent_of_their_mean_size": 12.1}, "RPBE against r²SCAN+rVV10": {"on_each_member's_sign": {"agree": 0, "disagree": 1, "too_close_to_tell": 1}, "on_each_pair's_order": {"agree": 1, "disagree": 0}, "mean_difference": 0.805, "mean_absolute_difference_as_percent_of_the_mean_size": 412.8, "mean_absolute_difference_in_changes_between_members_as_percent_of_their_mean_size": 39.4}}}]}